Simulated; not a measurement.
{"formula": "Ca2Ti7O16", "space_group": "R-3", "property": "surface energy and band edges", "of": {"face": "(0 0 0 1)", "termination": "3 O, with 3 Ti at 0.52 Å beneath it as cut"}, "method": {"name": "r²SCAN on a slab, with HSE06 for the band edges that are marked so", "program": "dft", "known_error": "In our tests on ten faces, ionisation energies were on average 0.4 eV off in HSE06 and 0.8 in r²SCAN, and up to 1.1 and 1.7 too low (MgO), and seven faces' affinities 0.3 and 0.4 eV off on average, and up to 0.9 and 1.2; the surface energy is untested."}, "notes": ["The band edges are the crystal's own, and leave out the face's states in the gap.", "The cut breaks 19.0 Ti–O (2.02 Å) bonds per nm², for the two new faces together.", "The slab is bare and stoichiometric. A learned potential (PET-OMat) chose its cut and starting positions, from which r²SCAN relaxed it, with its middle held. A reconstruction may have been missed.", "The remaining notes are on the crystal's structure and ground state.", "The gap in r²SCAN is typically 20 to 30% too narrow, by our tests."], "caution": "Some of these results are doubtful; see the notes after them.", "structure": {"cell": {"a": 6.033, "c": 24.752}, "sites": [["Ca", "6c", 0, 0, 0.3327], ["Ti", "3a", 0, 0, 0], ["Ti", "18f", 0.0006, 0.3767, 0.1157], ["O", "6c", 0, 0, 0.2341], ["O", "6c", 0, 0, 0.428], ["O", "18f", 0.0087, 0.7285, 0.9573], ["O", "18f", 0.0186, 0.7327, 0.1367]], "relaxed_in": "r²SCAN", "starting_structure": "a guess, made by putting other elements into another crystal's structure, and relaxing or resizing it with learned potentials", "slab": {"atoms": 150, "thickness_A": 24.8, "surface_cell": {"a": 6.03, "b": 10.45, "gamma": 90.0}}}, "values": {"surface_energy_J_per_m2": 0.98, "ionisation_energy_eV": 7.53, "electron_affinity_eV": 4.58, "ionisation_energy_hse06_eV": 8.25, "electron_affinity_hse06_eV": 4.09, "gap_at_face_eV": 1.88, "filled_surface_states_above_valence_top_eV": 1.07, "tensile_surface_stress_averaged_over_directions_N_per_m": 2.5, "outer_atoms_move_out_from_slab_middle_A": {"O": {"least": -0.12, "greatest": 0.27}}}, "ground_state": {"method": "r²SCAN", "program": "dft", "energy_above_hull_meV_per_atom": 43, "magnetic_order": "none"}, "notes_on_the_results": {"notes": ["Relaxing forms new Ti–O bonds of 2.09 Å in place of severed ones, and doubles the face's cell.", "It moves O atoms by up to 1.5 Å, so the values are of a face that has rearranged, and may no longer end as it was cut."]}, "run_times": {"this_property": ["The learned potential PET-OMat, first guess at the structure, which DFT may not use (25 atoms): 9 s on 4 vCPUs (AMD EPYC).", "The learned potential PET-OMat, screening and relaxations of candidate slabs, 4 runs: from 2.6 min (at most 128 atoms, 1 face) to 9.1 min (at most 128 atoms, 12 faces) on 16 vCPUs (AMD EPYC), summing to 19 min.", "r²SCAN relaxation in a fixed cell, 6 runs (cell with vacuum): from 51 s (100 atoms, 3 k-points, 7 steps) to 2.2 min (150 atoms, 6 k-points, 7 steps) on 16 vCPUs (Intel Xeon), summing to 8.6 min.", "r²SCAN single point, 10 runs: from 9 s (50 atoms, 24 k-points) to 3.1 min (150 atoms, 8 k-points, cell with vacuum) on 16 vCPUs, summing to 9.9 min.", "r²SCAN single point, 2 runs (25 atoms): 27 s (54 k-points) and 39 s (80 k-points) on 4 vCPUs (Intel Xeon).", "r²SCAN single point with band energies, 3 runs (150 atoms, bands at 17 k-points, cell with vacuum): from 3.0 min (8 k-points) to 4.8 min (6 k-points) on 16 vCPUs (Intel Xeon), summing to 11 min.", "r²SCAN single point with band energies, 2 runs (25 atoms, bands at 1 k-point): 13 s (49 k-points) and 19 s (32 k-points) on 4 vCPUs (Intel Xeon).", "HSE06 single point with band energies (25 atoms, 49 k-points, bands at 3 k-points): 46 s on 16 vCPUs (Intel Xeon).", "HSE06 single point, 3 runs (100 atoms, cell with vacuum): from 1.7 min (2 k-points) to 5.0 min (4 k-points) on 16 vCPUs (Intel Xeon), summing to 9.3 min.", "Together these used 16 vCPU-hours.", "These runs were for 3 cuts of its faces together."]}}